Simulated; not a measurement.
{"formula": "SrIrAl6", "space_group": "P4/mmm", "property": "orbital make-up of the electronic states", "method": {"name": "r²SCAN, with Löwdin's projections of the states", "program": "our DFT code", "known_error": "In our tests on 61 crystals, our DFT code and VASP agreed within 0.05 eV on a centre and 1 point on a share nine times in ten, but another choice of orbitals often changes a share by 10 to 60% of itself, and typically moves a centre by 0.1 eV, or by 0.3 for an early metal's d and 0.7 for a metal's p."}, "notes": ["Our DFT code projects the states on free atoms' orbitals, made orthogonal by Löwdin's method, and our own script averages over energy, so counts and shares are approximate.", "A shell's centre is the mean energy of the middle 80% of its filled states, over all its element's atoms, and its marks are the means around their 10% and 90% points. Its count includes its share of the bonds, so a formally empty shell has one too.", "Energies are from the Fermi level, and states are counted down to −12 eV, or −17 for Al 3p. A shell may have gaps between its marks, so its centre is a mean and needn't be a level. Weight in a distant band can pull a mark far out, and the centre too.", "Densities of states are of both spins, and are converged to about 5%, except beside narrow peaks and in dips. Those at the Fermi level are averaged over about 0.1 eV, so beside a steep edge they take in its tail.", "The rest of the states lies in shells that aren't named, such as most elements' outer s, or in no orbital, as between the atoms. Most metals' empty p shells aren't projected on, so their neighbours' counts and shares take in part of that weight.", "The empty d shell of Sr is projected on for the shares, and not for the counts.", "The d shell of Sr is wide enough to take in part of the neighbours' states, so its weight at the Fermi level can be too high.", "These states are calculated without spin–orbit coupling, which would split Ir 5d."], "values": {"filled_shells": {"Ir 5d": {"electrons_per_atom": 8.3, "centre_eV": -3.08, "lower_mark_eV": -4.9, "upper_mark_eV": -1.2}, "Al 3p": {"electrons_per_atom": 2.2, "centre_eV": -3.07, "lower_mark_eV": -7.0, "upper_mark_eV": -0.6}}, "states_at_the_fermi_level_per_eV_per_atom": 0.32, "mean_states_per_eV_per_atom_in_ranges_from_the_fermi_level": {"−1.5 to 0 eV": 0.5, "−0.3 to 0 eV": 0.34, "0 to 0.3 eV": 0.34, "0 to 1.5 eV": 0.25}, "shares_at_the_fermi_level_percent": {"Al 3p": 66, "Sr 4d": 12, "Ir 5d": 11, "the rest": 11}, "states_at_the_fermi_level_per_eV_per_atom_of_its_element": {"Sr 4d": 0.32, "Ir 5d": 0.28, "Al 3p": 0.28}}, "structure": {"cell": {"a": 4.295, "c": 8.602}, "sites": [["Sr", "1a", 0, 0, 0], ["Ir", "1b", 0, 0, 0.5], ["Al", "2h", 0.5, 0.5, 0.1498], ["Al", "4i", 0, 0.5, 0.3416]], "relaxed_in": "r²SCAN", "starting_structure": "a calculated one from the Alexandria database"}, "ground_state": {"method": "r²SCAN", "program": "our DFT code", "energy_above_hull_meV_per_atom": 42, "magnetic_order": "none"}, "notes_on_the_results": {"notes": ["Within 1.5 eV of the Fermi level the density of states, per eV and atom and averaged over about 0.1 eV, is highest (0.63) at −1.00 eV. Within 1.5 eV of the Fermi level it is lowest (0.16) at +1.25 eV."]}, "run_times": {"this_property": ["Our DFT code, r²SCAN single point with density of states, 2 runs (8 atoms, 256 k-points, 1,800-point k-mesh for the density of states): 23 s each on 4 vCPUs (AMD EPYC).", "Of these, the runs added for the analysis of the shells (methods run: r²SCAN) used 92 vCPU-seconds.", "Of these, the runs added for the analysis of the Fermi level (methods run: r²SCAN) used 92 vCPU-seconds.", "A calculation may also rest on runs that weren't added for it."]}}